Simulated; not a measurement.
{"formula": "Ba2PtAs2", "space_group": "C2/m", "property": "plasma frequency and Fermi velocity", "method": {"name": "r²SCAN+rVV10", "program": "The DFT code and BoltzTraP2 26.3.1", "known_error": "In our tests on 28 metals, its plasma frequencies missed the measured ones by 13% in the median and were mostly too high, most of all in the magnets Fe and FeSn, at 1.7 and 2.6 times the measured."}, "notes": ["BoltzTraP2 interpolated the bands from 551 irreducible k-points. The sums over the Fermi surface are at 300 K, without spin–orbit coupling. The plasma frequency is Drude's, unscreened. All electrons are taken to have one mean free path λ, which isn't calculated. Correlations that make electrons heavier are left out."], "structure": {"cell": {"a": 12.084, "b": 4.284, "c": 11.629, "beta": 108.63}, "sites": [["Ba", "4i", 0.0825, 0, 0.399], ["Ba", "4i", 0.3049, 0, 0.8619], ["Pt", "4i", 0.4285, 0, 0.183], ["As", "4i", 0.0444, 0, 0.9126], ["As", "4i", 0.3454, 0, 0.3521]], "relaxed_in": "r²SCAN+rVV10", "starting_structure": "a calculated one from the Alexandria database"}, "values": {"plasma_frequency_eV": 2.2, "rms_fermi_velocity_1e5_m_per_s": 3.74, "resistivity_times_mean_free_path_1e-16_ohm_m2": 44.1, "lowest_plasma_frequency_eV": 0.82, "highest_plasma_frequency_eV": 3.45, "resistivity_times_mean_free_path_along_best_axis_1e-16_ohm_m2": 21.1, "resistivity_times_mean_free_path_along_worst_axis_1e-16_ohm_m2": 214}, "ground_state": {"method": "r²SCAN+rVV10", "program": "dft", "energy_above_hull_meV_per_atom": 39, "magnetic_order": "none"}, "notes_on_the_results": {"notes": ["The plasma frequency is 3.45 eV along b, 1.37 at 11° from a and 0.82 at 11° from the normal to the ab plane, with a root mean square of 2.20. On their own k-mesh, these sums have 0.38 states per eV and atom at the Fermi level.", "The resistivity times λ is 21.1 × 10⁻¹⁶ Ω m² along b, 62.1 at 8° from a and 214 at 8° from the normal to the ab plane, with a harmonic mean of 44.1."]}, "run_times": {"this_property": ["r²SCAN+rVV10 single point with band energies, 5 runs (10 atoms, 180 k-points): from 9 s (bands at 82 k-points) to 35 s (bands at 551 k-points) on 16 vCPUs, summing to 1.9 min.", "BoltzTraP2, band interpolation and Boltzmann transport, 3 runs (10 atoms, 5 bands): from 2 s (82 irreducible k-points) to 3 s (551 irreducible k-points) on 4 vCPUs (AMD EPYC), summing to 8 s.", "Together these used 31 vCPU-minutes."]}}